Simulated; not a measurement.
{"title": "The residual resistivity of TiC (rock salt) with O on sites of C, 5.8 for each 100 of all its sites, which is 12% of its C sites", "composition, at.%": {"Ti": 50.0, "C": 44.2, "O": 5.8}, "the perfect crystal": "TiC (rock salt), Fm-3m (225)", "series": ["The residual resistivity of TiC (rock salt) with O on sites of C", "The residual resistivity of TiC (rock salt) with defects, about 6 for each 100 of all the crystal's sites", "The residual resistivity of carbides with O on sites of C, about 6 for each 100 of all the crystal's sites"], "method": "The Kubo–Greenwood formula, summed by our own script on the levels and velocities of plane-wave PAW DFT in VASP 6.6.1, in r²SCAN, PBEsol and LDA, all on structures that PBEsol relaxed at 520 eV on 2×2×2 k-points. Each method has one self-consistent run on each cell, on 8 other inequivalent k-points, at 400 eV, with a Gaussian smearing of 0.1 eV and the PBE PAW datasets C, O and Ti_pv. The runs have no spin, and no moments were tried. A periodic cell conducts perfectly by itself, so each one's conductivity, as a mean over directions, was summed with an added scattering rate η of 0.1 to 0.5 eV (a Lorentzian's half width), and fitted to 1/(ρ + aη) + cη. The result is the cells' mean ρ, and the extrapolation is our own. The atoms are at rest, so it leaves out phonons, as well as grain boundaries, surfaces, spin–orbit coupling and localisation beyond the cell.", "structures found by": "Three supercells of different shapes each had 104 Ti and 104 C sites. In each, 12 random C atoms were replaced by O. Each cell was shaken and relaxed on the learned potential PET-MAD, and PBEsol then relaxed its atoms and its cell. The disorder is frozen in, and wasn't annealed. We didn't calculate whether the crystal would hold so much, or would hold it in this form, so a real film may instead have other defects, clusters or a second phase.", "our tests": "We compared about 680 of our results with about 3 defects for each 100 sites, in PBEsol, with the dilute limit by another method and program, which they needn't match exactly. In hosts with ample carriers, about 530 defects with no spin gave a median of 0.99 times that limit, with four fifths between 0.78 and 1.22 times, and all between 0.3 and 2.5. Another 70 weak scatterers, whose limit is under 5 µΩ·cm, gave 0.8 to 2.3 times, and 34 that were run with spin 0.2 to 1.9. In semimetals and other hosts with few carriers, 46 gave 0.1 to 3.3 times. That leaves out the cases that we call unresolved and ten whose guests lay in another place, and no larger amount was compared. The functionals share these errors, so their spread is no bound on them.", "lab check": "This method narrowly passed its lab check on crystals. r²SCAN (or PBEsol, for three with moments) was off by a factor of 1.32 on average, where our limit for passing is 1.35, against the measured residual resistivities of 21 crystals with 2 to 26% of vacancies or solutes. It gave 0.6 to 1.3 times the measured value, but 3.5 times for one nitride whose perfect crystal is unstable. It put in the right order all ten pairs that differ only in amount, and whose measured values differ by over 20%. None had interstitials or exchanged atoms, and none was of NiAl, TiN, Ru, Mo, Rh or Ir.", "doubts": ["Some of these results are doubtful; see the notes after them."], "results": {"r²SCAN": {"the same for the perfect crystal, which should give zero, µΩ·cm": 3.3, "states at the Fermi level, per eV and atom": 0.19, "the perfect crystal's states there": 0.14}}, "the methods' range, as % of their mean": 2, "the resistivity over the number of defects for each 100 of all the sites, µΩ·cm": {"r²SCAN": 9.1}, "each element's rough share of the states at the Fermi level within the atoms' spheres, in r²SCAN, %": {"Ti": 81, "C": 16, "O": 2}, "the first cell": {"vectors, Å": [[6.441, -8.586, 6.439], [-10.73, -6.436, -0.001], [4.294, -6.441, -10.734]], "atoms, Å": [["C", -2.13, -17.18, -4.31], ["C", -2.13, -8.58, -8.59], ["C", 8.59, -12.89, -2.16], ["C", 0.0, -17.19, -2.15], ["C", 2.15, -10.73, -6.44], ["C", 4.31, -8.58, -6.44], ["C", -4.29, -12.88, -6.44], ["C", 0.0, -15.04, -4.3], ["C", 2.15, -12.88, -4.29], ["C", 4.3, -10.74, -4.3], ["C", -4.28, -15.03, -4.3], ["C", 2.16, -15.03, -2.15], ["C", 4.31, -12.88, -2.15], ["C", 6.44, -10.74, -2.14], ["C", -2.14, -15.03, -2.16], ["C", -4.3, -8.59, -6.44], ["C", 4.3, -15.02, 0.01], ["C", 6.45, -12.89, -0.01], ["C", -2.13, -17.18, 0.0], ["C", -2.16, -10.74, -6.44], ["C", 0.0, -8.58, -6.45], ["C", 2.15, -6.43, -6.44], ["C", -2.15, -12.89, -4.31], ["C", 0.0, -10.73, -4.29], ["C", 2.15, -8.58, -4.29], ["C", 4.28, -6.43, -4.3], ["C", -4.3, -10.73, -4.3], ["C", 0.0, -12.87, -2.14], ["C", 2.14, -10.72, -2.14], ["C", 4.28, -8.58, -2.15], ["C", -4.31, -12.87, -2.15], ["C", 0.01, -15.02, 0.0], ["C", 2.14, -12.87, 0.0], ["C", 4.28, -10.73, 0.01], ["C", -4.29, -15.02, 0.0], ["C", -4.28, -6.44, -4.27], ["C", 4.29, -12.87, 2.16], ["C", 6.43, -10.73, 2.16], ["C", -2.14, -15.02, 2.14], ["C", -2.15, -8.58, -4.29], ["C", 0.0, -6.44, -4.28], ["C", 2.16, -4.3, -4.3], ["C", -6.44, -8.59, -4.31], ["C", -2.14, -10.72, -2.14], ["C", 0.0, -8.56, -2.13], ["C", -6.44, -10.74, -2.16], ["C", -2.14, -12.87, 0.0], ["C", 2.12, -8.57, 0.0], ["C", 4.27, -6.44, 0.01], ["C", -4.28, -10.72, 0.0], ["C", 0.0, -12.86, 2.14], ["C", 2.14, -10.72, 2.15], ["C", 4.28, -8.59, 2.17], ["C", -4.3, -12.87, 2.17], ["C", -6.42, -6.44, -2.14], ["C", 2.17, -12.88, 4.3], ["C", -4.3, -15.02, 4.3], ["C", -4.28, -8.57, -2.13], ["C", -0.01, -4.32, -2.14], ["C", -8.59, -8.59, -2.15], ["C", -2.13, -8.56, 0.0], ["C", 2.14, -4.31, -0.01], ["C", -6.43, -8.58, 0.01], ["C", -2.12, -10.72, 2.13], ["C", 2.14, -6.45, 2.14], ["C", -6.43, -10.73, 2.17], ["C", -2.16, -12.88, 4.3], ["C", 0.01, -10.72, 4.27], ["C", 2.16, -8.59, 4.3], ["C", -0.01, -17.18, -6.44], ["C", -6.44, -4.3, 0.0], ["C", 6.45, -17.17, -4.3], ["C", 8.59, -15.02, -4.3], ["C", -2.14, -4.31, -0.01], ["C", -0.01, -2.15, -0.01], ["C", -8.58, -6.43, 0.0], ["C", -4.28, -8.58, 2.15], ["C", -2.13, -6.44, 2.12], ["C", 0.0, -4.31, 2.14], ["C", -4.28, -15.03, -8.58], ["C", 2.15, -15.03, -6.45], ["C", 4.31, -12.89, -6.46], ["C", 6.46, -10.74, -6.44], ["C", 2.15, -17.18, -4.3], ["C", 4.3, -15.03, -4.3], ["C", 6.46, -12.89, -4.29], ["C", -2.13, -12.89, -8.59], ["C", 0.0, -10.73, -8.6], ["C", 2.14, -8.58, -8.6], ["C", 4.29, -6.42, -8.59], ["C", -4.31, -10.73, -8.59], ["C", -0.01, -12.89, -6.45], ["O", 6.44, -15.03, -2.14], ["O", -6.43, -10.73, -6.49], ["O", 2.08, -6.43, -2.13], ["O", 0.0, -10.66, 0.02], ["O", 4.29, -10.73, 4.29], ["O", -2.1, -6.4, -2.13], ["O", -0.04, -6.49, 0.01], ["O", 0.0, -8.58, 2.12], ["O", 4.31, -6.45, 4.31], ["O", 0.0, -19.32, -4.27], ["O", -4.22, -6.44, -0.02], ["O", -2.14, -15.07, -6.44], ["Ti", 6.39, -12.88, -6.44], ["Ti", 2.2, -19.31, -4.3], ["Ti", 4.29, -17.17, -4.28], ["Ti", 6.44, -15.04, -4.33], ["Ti", 8.52, -12.89, -4.23], ["Ti", -0.02, -12.87, -8.52], ["Ti", 2.15, -10.72, -8.58], ["Ti", 4.3, -8.6, -8.58], ["Ti", -2.14, -17.16, -6.43], ["Ti", 0.05, -15.02, -6.43], ["Ti", 2.16, -12.88, -6.43], ["Ti", 4.29, -10.72, -6.43], ["Ti", 0.0, -17.12, -4.3], ["Ti", 2.15, -15.02, -4.28], ["Ti", 4.29, -12.87, -4.29], ["Ti", 6.44, -10.72, -4.3], ["Ti", 0.02, -19.31, -2.14], ["Ti", 2.14, -17.17, -2.15], ["Ti", 4.26, -15.03, -2.15], ["Ti", 6.42, -12.83, -2.14], ["Ti", -4.3, -12.88, -8.58], ["Ti", -2.14, -10.74, -8.59], ["Ti", -0.01, -8.62, -8.57], ["Ti", 2.2, -6.44, -8.57], ["Ti", -4.33, -15.03, -6.44], ["Ti", -2.15, -12.84, -6.43], ["Ti", 0.01, -10.73, -6.43], ["Ti", 2.14, -8.6, -6.44], ["Ti", 4.3, -6.49, -6.44], ["Ti", -2.15, -15.01, -4.24], ["Ti", 0.0, -12.88, -4.3], ["Ti", 2.15, -10.74, -4.31], ["Ti", 4.29, -8.59, -4.29], ["Ti", -2.13, -17.16, -2.14], ["Ti", 0.01, -15.01, -2.15], ["Ti", 2.14, -12.88, -2.15], ["Ti", 4.3, -10.73, -2.16], ["Ti", 0.01, -17.12, 0.0], ["Ti", 2.15, -15.02, -0.01], ["Ti", 4.3, -12.88, -0.01], ["Ti", 6.44, -10.72, -0.01], ["Ti", -4.25, -10.72, -6.44], ["Ti", -2.14, -8.59, -6.45], ["Ti", 0.0, -6.45, -6.43], ["Ti", 2.09, -4.29, -6.44], ["Ti", -4.29, -12.88, -4.3], ["Ti", -2.15, -10.74, -4.3], ["Ti", 0.0, -8.6, -4.31], ["Ti", 2.16, -6.44, -4.35], ["Ti", -4.29, -15.03, -2.14], ["Ti", -2.14, -12.88, -2.14], ["Ti", 0.0, -10.76, -2.21], ["Ti", 2.16, -8.64, -2.16], ["Ti", 4.35, -6.45, -2.15], ["Ti", -2.16, -15.02, 0.0], ["Ti", 0.01, -12.92, -0.01], ["Ti", 2.19, -10.74, -0.01], ["Ti", 4.3, -8.59, -0.01], ["Ti", -2.13, -17.16, 2.13], ["Ti", -0.01, -15.02, 2.14], ["Ti", 2.16, -12.88, 2.14], ["Ti", 4.31, -10.73, 2.09], ["Ti", -6.44, -10.73, -4.25], ["Ti", -4.3, -8.59, -4.3], ["Ti", -2.16, -6.45, -4.36], ["Ti", 0.0, -4.28, -4.3], ["Ti", -4.3, -10.74, -2.15], ["Ti", -2.16, -8.64, -2.16], ["Ti", 0.02, -6.42, -2.27], ["Ti", 2.15, -4.25, -2.14], ["Ti", -4.29, -12.88, 0.0], ["Ti", -2.19, -10.75, 0.0], ["Ti", 0.0, -8.59, -0.11], ["Ti", 2.2, -6.44, 0.06], ["Ti", -4.29, -15.03, 2.14], ["Ti", -2.14, -12.89, 2.13], ["Ti", -0.01, -10.8, 2.2], ["Ti", 2.19, -8.59, 2.15], ["Ti", 4.31, -6.44, 2.11], ["Ti", -2.14, -15.03, 4.28], ["Ti", 0.0, -12.89, 4.3], ["Ti", 2.1, -10.73, 4.29], ["Ti", 4.32, -8.59, 4.3], ["Ti", -6.44, -8.58, -2.15], ["Ti", -4.36, -6.44, -2.21], ["Ti", -2.15, -4.28, -2.15], ["Ti", 0.05, -2.14, -2.16], ["Ti", -6.44, -10.73, -0.01], ["Ti", -4.3, -8.63, -0.02], ["Ti", -2.16, -6.44, 0.11], ["Ti", 0.0, -4.24, 0.0], ["Ti", -4.3, -10.73, 2.15], ["Ti", -2.17, -8.6, 2.15], ["Ti", 0.01, -6.36, 2.21], ["Ti", 2.16, -4.28, 2.15], ["Ti", -4.22, -12.88, 4.24], ["Ti", -2.14, -10.73, 4.3], ["Ti", -0.01, -8.59, 4.34], ["Ti", -8.58, -8.59, 0.0], ["Ti", -6.49, -6.44, 0.0], ["Ti", -4.29, -4.25, 0.0], ["Ti", -2.15, -2.14, 0.06], ["Ti", 0.01, -0.05, 0.0], ["Ti", -6.43, -8.58, 2.1]]}, "notes_on_the_results": {"doubts": ["In r²SCAN, PBEsol and LDA a higher range of η moves the value by over 20%.", "The perfect crystal should give zero, but gives 7.7 µΩ·cm in PBEsol and 8.7 µΩ·cm in LDA, as the fit can take low transitions between a crystal's own bands for scattering. This value may be too high by about as much."]}, "run_times": ["relaxations with the learned potential PET-MAD, and not DFT, 4 runs (208 atoms): 15 to 20 s each on 4 vCPUs (Intel Xeon).", "PBEsol relaxation, in VASP, 5 runs (208 atoms): 537 to 2,483 s each on 32 vCPUs (AMD EPYC, Intel Xeon).", "r²SCAN single point with optical matrix elements, in VASP, 6 runs (208 atoms): 1,675 to 2,833 s each on 32 vCPUs (AMD EPYC).", "PBEsol single point with optical matrix elements, in VASP, 6 runs (208 atoms): 1,288 to 2,075 s each on 32 vCPUs (AMD EPYC, Intel Xeon).", "LDA single point with optical matrix elements, in VASP, 6 runs (208 atoms): 1,264 to 6,228 s each on 32 vCPUs (AMD EPYC, Intel Xeon)."]}